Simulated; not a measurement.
{"formula": "C18H32N8O6PtS4", "space_group": "P-1", "property": "effective masses", "method": {"name": "r²SCAN+rVV10 without spin–orbit coupling or phonons, as the bare bands' conductivity masses, averaged over each edge's carriers at 300 K", "program": "The DFT code and BoltzTraP2 26.3.1"}, "notes": ["A carrier's mass is the harmonic mean over directions.", "The distance to the next band is the least at one k-point, among the states within 0.1 eV of the edge.", "A density-of-states mass gives the effective density of states at 300 K, and can lie under the conductivity mass where a band isn't parabolic.", "Values are capped at 50 mₑ. A heavier mass is only rough, and the interpolation's noise can make it far too light.", "Coordinates of k are in the reciprocal axes of the conventional cell."], "caution": "The crystal's structure or ground state is in some doubt; see the notes after the results.", "values": {"electron_mass_mₑ": 49, "electron_masses_by_direction_mₑ": {"at 12° from the normal to the ac plane": 23, "at 9° from a": "over 50", "normal to the ab plane": "over 50"}, "electron_density_of_states_mass_mₑ": 17, "effective_density_of_conduction_states_at_300_K_per_cm3": 1.7e+21, "conduction_bottom_at": "zone-boundary point k = (0.5, 0, −0.5)", "distance_to_the_next_conduction_band_eV": 0.23, "hole_mass_mₑ": 22, "hole_masses_by_direction_mₑ": {"at 7° from the normal to the ac plane": 13, "at 11° from the normal to the ab plane": 29, "at 7° from a": 46}, "hole_density_of_states_mass_mₑ": 14, "effective_density_of_valence_states_at_300_K_per_cm3": 1.4e+21, "valence_top_at": "zone-boundary point k = (0.5, 0, 0)", "distance_to_the_next_valence_band_eV": 0.01}, "structure": {"cell": {"a": 8.609, "b": 9.301, "c": 9.563, "alpha": 90.3, "beta": 114.79, "gamma": 104.37}, "sites": [["N", "2i", 0.0994, 0.3721, 0.1016], ["N", "2i", 0.1183, 0.1503, 0.371], ["N", "2i", 0.2551, 0.4777, 0.9661], ["N", "2i", 0.4219, 0.1944, 0.4993], ["H", "2i", -0.0054, 0.2913, 0.1003], ["H", "2i", 0.0054, 0.1207, 0.2705], ["H", "2i", 0.03, 0.7701, 0.5428], ["H", "2i", 0.142, 0.1661, 0.5996], ["H", "2i", 0.1102, 0.477, 0.2963], ["H", "2i", 0.1771, 0.6029, 0.1809], ["H", "2i", 0.1972, 0.3393, 0.5299], ["H", "2i", 0.1983, 0.4881, 0.7305], ["H", "2i", 0.289, 0.5794, 0.0291], ["H", "2i", 0.3222, 0.5003, 0.2966], ["H", "2i", 0.3486, 0.3813, 0.829], ["H", "2i", 0.3137, 0.7958, 0.3692], ["H", "2i", 0.3551, 0.7107, 0.5433], ["H", "2i", 0.4129, 0.197, 0.6024], ["H", "2i", 0.4185, 0.58, 0.8666], ["H", "2i", 0.4103, 0.9073, 0.5512], ["Pt", "1a", 0, 0, 0], ["C", "2i", 0.1071, 0.2259, 0.4981], ["C", "2i", 0.146, 0.3603, 0.987], ["C", "2i", 0.1823, 0.4954, 0.2249], ["C", "2i", 0.271, 0.1479, 0.3688], ["C", "2i", 0.3075, 0.4809, 0.8405], ["C", "2i", 0.3385, 0.8757, 0.9225], ["C", "2i", 0.378, -0.0001, 0.8362], ["C", "2i", 0.4051, 0.8049, 0.4912], ["C", "2i", 0.4645, 0.8715, 0.0831], ["O", "2i", 0.1974, 0.7741, 0.8571], ["O", "2i", 0.2782, -0.0037, 0.6978], ["O", "2i", 0.4388, 0.7609, 0.1516], ["S", "2i", 0.0613, 0.1955, 0.8623], ["S", "2i", 0.2842, 0.0932, 0.202]], "relaxed_in": "r²SCAN+rVV10", "starting_structure": "a measured one from the Crystallography Open Database"}, "ground_state": {"method": "r²SCAN+rVV10", "program": "dft", "energy_above_hull_meV_per_atom": 190, "magnetic_order": "none"}, "notes_on_the_results": {"notes": ["The conduction band comes within 0.02 eV of its bottom at the zone-boundary point k = (0.5, 0, 0) too.", "Electrons, whose edge lies at the zone-boundary point k = (0.5, 0, −0.5): 23.1 mₑ at 12° from the normal to the ac plane, 59 at 9° from a and 1100 normal to the ab plane, with a harmonic mean of 48.9. Their band comes within 0.02 eV of that edge at the zone-boundary point k = (0.5, 0, 0), where the gap counts as direct. Their density-of-states mass, with all bands and valleys, is 16.7 mₑ. At the edge's own wavevector, the next band lies 0.31 eV higher. Among the states within 0.1 eV of the edge, that vertical distance falls to about 0.23 eV.", "The remaining notes are on the crystal's structure and ground state.", "In our tests on crystals of molecules, so narrow a gap in r²SCAN+rVV10 was typically 25 to 40% narrower than HSE06's."], "on_the_method": {"known_error": "We have no test on crystals of molecules or on bands as narrow as its electrons' and holes', whose masses depend strongly on the functional, and whose real carriers often hop as small polarons."}}, "run_times": {"this_property": ["r²SCAN+rVV10 single point with band energies, 5 runs (69 atoms, 18 k-points): from 15 s (bands at 1 k-point) to 96 s (bands at 320 k-points) on 16 vCPUs (Intel Xeon), summing to 4.5 min.", "BoltzTraP2, band interpolation and Boltzmann transport (69 atoms, 6 bands, 196 irreducible k-points): 3 s on 4 vCPUs (Intel Xeon).", "Together these used 73 vCPU-minutes."]}}